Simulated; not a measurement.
{"formula": "SrTcO3", "space_group": "Pm-3m", "property": "magnetic ground state among collinear orders", "method": {"name": "r²SCAN", "program": "dft", "known_error": "On insulators without a U in our tests, it told rightly whether a magnet has a net moment or is an antiferromagnet in 124 of 135, missed measured ordered moments by 0.4 μB on average, and gave an order to 9 of 22 that really have none. Its competing phases and elements may have used one too. Put on one zero, their energies agreed within 0.13 meV per atom in nine of ten, but about one magnetic run in fifty ended in another state."}, "notes": ["The moments are spins alone, and a site's is that within a sphere whose radius is about 0.4 of its atom's shortest bond. That holds only a third to three quarters of a 4d or 5d ion's spin.", "A real form can lie above another if it is made at high pressure or temperature. DFT can also misrank two forms, as r²SCAN puts rutile above anatase, and hcp Co above bcc."], "caution": "Some of these results are doubtful; see the notes after them.", "structure": {"cell": {"a": 3.962}, "sites": [["Sr", "1a", 0, 0, 0], ["Tc", "1b", 0.5, 0.5, 0.5], ["O", "3c", 0, 0.5, 0.5]], "relaxed_in": "r²SCAN", "starting_structure": "a calculated one from the Materials Project"}, "values": {"magnetic_order": "antiferromagnetic", "kind_of_order_is_decided_in_this_method": true, "net_moment_μB_per_formula_unit": 0.0, "site_moments_μB": {"Tc": [1.46, -1.46]}, "list_of_orders": [{"order": "the ground state's order (spins opposed in all of the Tc–Tc pairs at 3.97 Å)", "energy_meV_per_magnetic_atom": -432}, {"order": "spins opposed in 2/3 of the Tc–Tc pairs at 3.97 Å", "energy_meV_per_magnetic_atom": -301}, {"order": "spins opposed in 1/3 of the Tc–Tc pairs at 3.97 Å", "energy_meV_per_magnetic_atom": -157}, {"order": "parallel spins", "energy_meV_per_magnetic_atom": 0}]}, "ground_state": {"method": "r²SCAN", "program": "dft", "energy_above_hull_meV_per_atom": 10}, "notes_on_the_results": {"notes": ["By their coarse meshes of k-points, the list's energies can be several meV off.", "The crystal lies 10 meV per atom above another structure of this formula, one from the Materials Project in space group Pnma.", "Spins are opposed in all of the Tc–Tc pairs at 3.96 Å and in none at 5.60 Å. The spins form alternating (111) layers, 2.3 Å apart. The pairs that O bridges at over 140° are Tc–O–Tc at 3.96 Å (180°), all opposed.", "This is the lowest state found from five collinear starts. The list's distances and energies, per Tc, are from rougher runs with fewer k-points, on the structure relaxed from parallel spins. With the two compared states relaxed and with the full k-points, this state lies 440 meV per Tc below parallel spins. The list leaves out the state without moments, which lies at +234. In the list, the states at −157 and 0 are metals.", "Without a U, the gap in r²SCAN of a compound with moments on an open d shell can be several times too narrow."]}}